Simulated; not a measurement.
{"formula": "CaBe(PO4)F", "space_group": "P2_1/c", "property": "electronic permittivity and Born charges", "method": {"name": "HSE06 perturbation theory, with the ions held, on the structure from r²SCAN", "program": "dft", "known_error": "In our tests of HSE06 on 19 crystals without moments, the electronic permittivity was typically 2% from the measured one, and at worst 35% too low."}, "notes": ["The indices and the reflectance, at normal incidence, hold well below the gap and above the vibrations, and the polarisability is by Clausius and Mossotti's relation. A single permittivity is a mean over directions, and the single index and the reflectance follow from the mean electronic permittivity. The principal indices are listed lowest first, and the birefringence is their spread.", "Tensors have x along a and y in the plane of a and b, and a Born tensor is that of the atom at its site's listed position, with a row for each direction of the field. An element's sites are numbered in the structure's order.", "The structure's stability wasn't tested in HSE06.", "The remaining notes are on the crystal's structure and ground state.", "The gap in r²SCAN is typically 20 to 30% too narrow, by our tests."], "values": {"electronic_permittivity": 2.51, "refractive_index": 1.58, "principal_refractive_indices": [1.567, 1.586, 1.598], "birefringence": 0.03, "reflectance_below_the_gap": 0.051, "electronic_polarisability_Å3_per_formula_unit": 7.06, "electronic_permittivity_tensor": [[2.46, 0, -0.01], [0, 2.52, 0], [-0.01, 0, 2.55]], "born_charges_e": [{"site": "Ca", "mean": 2.48, "tensor": [[2.59, 0.08, -0.08], [-0.09, 2.39, 0.06], [-0.05, 0.04, 2.44]]}, {"site": "Be", "mean": 1.89, "tensor": [[1.5, 0.08, -0.02], [0.06, 2.1, -0.02], [0.05, -0.04, 2.07]]}, {"site": "P", "mean": 3.48, "tensor": [[3.19, 0.16, 0.09], [-0.01, 3.54, 0.09], [-0.01, 0.11, 3.69]]}, {"site": "O1", "mean": -1.65, "tensor": [[-1.76, -0.55, -0.26], [-0.59, -1.68, -0.13], [-0.28, -0.14, -1.51]]}, {"site": "O2", "mean": -1.69, "tensor": [[-1.54, -0.19, -0.35], [-0.21, -1.49, -0.33], [-0.33, -0.29, -2.05]]}, {"site": "O3", "mean": -1.7, "tensor": [[-1.28, -0.11, 0.28], [-0.19, -2.34, 0.49], [0.3, 0.46, -1.48]]}, {"site": "O4", "mean": -1.67, "tensor": [[-1.4, 0.02, 0.44], [0.05, -1.44, 0.4], [0.46, 0.38, -2.18]]}, {"site": "F", "mean": -1.13, "tensor": [[-1.31, 0.03, -0.11], [0.04, -1.1, -0.1], [-0.15, -0.13, -0.97]]}]}, "measured": ["Measured: refractive index 1.556 (herderite, at 589 nm, least principal value).", "Measured: refractive index 1.589 (herderite, at 589 nm, greatest principal value)."], "structure": {"cell": {"a": 4.741, "b": 7.668, "c": 9.728, "beta": 91.18}, "sites": [["Ca", "4e", 0.0041, 0.1113, 0.1704], ["Be", "4e", 0.4552, 0.0864, 0.6618], ["P", "4e", 0.4757, 0.7293, 0.5813], ["O", "4e", 0.2464, 0.601, 0.5395], ["O", "4e", 0.3179, 0.1546, 0.8067], ["O", "4e", 0.3394, 0.6079, 0.1464], ["O", "4e", 0.348, 0.2178, 0.5434], ["F", "4e", 0.2158, 0.5937, 0.8255]], "relaxed_in": "r²SCAN", "starting_structure": "a calculated one from the Materials Project"}, "ground_state": {"method": "r²SCAN", "program": "dft", "energy_above_hull_meV_per_atom": 0, "magnetic_order": "none"}, "run_times": {"this_property": ["HSE06 single point (32 atoms, 12 k-points): 30 s on 16 vCPUs (Intel Xeon).", "HSE06 DFPT permittivity and Born charges with their ground state (32 atoms, 12 k-points, further k-points of its own for the field's response): 3.7 min on 16 vCPUs (Intel Xeon).", "Together these used 68 vCPU-minutes."]}}